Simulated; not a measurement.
{"formula": "YRh3B2", "space_group": "P6/mmm", "property": "surface energy and work function", "of": {"face": "(1 1 -2 1)", "terminations": ["Rh, with YRh2B2 at 1.02 Å beneath it as cut", "YRh2B2, with Rh at 1.02 Å beneath it as cut"]}, "method": {"name": "r²SCAN on a slab", "program": "dft", "known_error": "In our r²SCAN tests, work functions were 0.2 eV too low on average and up to 0.7 (37 faces of 16 crystals), and five elements' mean surface energies within 21% of measurement; compounds' are untested."}, "notes": ["The surface stress is rough: in our test on one face of a metal, it went from 0.8 to 1.9 N/m with the mesh and the thickness.", "The slab's two sides differ, so its energy and stress are their means, and any pair of numbers is in the order of the terminations.", "The slab is bare and stoichiometric. A learned potential (PET-OMat) chose its cut and starting positions, from which r²SCAN relaxed it, with its middle held. A reconstruction may have been missed, and no other thickness was tried."], "values": {"mean_surface_energy_J_per_m2": 1.92, "work_function_eV": [4.17, 4.24], "mean_tensile_surface_stress_averaged_over_directions_N_per_m": 2.4, "outer_atoms_move_out_from_slab_middle_A": [{"Rh": -0.25}, {"Y": -0.04, "Rh": -0.21, "B": 0.04}]}, "structure": {"cell": {"a": 5.394, "c": 3.114}, "sites": [["Y", "1a", 0, 0, 0], ["Rh", "3g", 0.5, 0, 0.5], ["B", "2c", "1/3", "2/3", 0]], "relaxed_in": "r²SCAN", "starting_structure": "a calculated one from the Materials Project", "slab": {"atoms": 36, "thickness_A": 12.2, "surface_cell": {"a": 6.23, "b": 6.23, "gamma": 97.2}}}, "ground_state": {"method": "r²SCAN", "program": "dft", "energy_above_hull_meV_per_atom": 2, "magnetic_order": "none"}, "notes_on_the_results": {"notes": ["The cut breaks 20.8 Y–Rh (3.11 Å), 18.2 Rh–Rh (2.70 to 3.11 Å), 15.6 Rh–B (2.20 Å), 10.4 Y–B (3.11 Å) and 2.6 Y–Y (3.11 Å) bonds per nm², for the two new faces together.", "Another cut of this face gives 1.91 J/m²."]}, "run_times": {"this_property": ["The learned potential PET-OMat, first guess at the structure, which DFT may not use (6 atoms): 9 s on 4 vCPUs (AMD EPYC).", "The learned potential PET-OMat, screening and relaxations of candidate slabs, 3 runs (at most 112 atoms): from 41 s (1 face) to 4.0 min (11 faces) on 16 vCPUs (AMD EPYC), summing to 6.1 min.", "r²SCAN relaxation in a fixed cell, 6 runs (cell with vacuum): from 13 s (18 atoms, 84 k-points, 4 steps) to 92 s (36 atoms, 36 k-points, 6 steps) on 16 vCPUs, summing to 5.6 min.", "r²SCAN single point, 8 runs: from 12 s (12 atoms, 1,386 k-points) to 86 s (60 atoms, 66 k-points, cell with vacuum) on 16 vCPUs (AMD EPYC), summing to 6.3 min.", "r²SCAN single point, 2 runs (6 atoms): 41 s (2,592 k-points) and 43 s (2,772 k-points) on 4 vCPUs (Intel Xeon).", "Together these used 4.9 vCPU-hours.", "These runs were for 6 cuts of its faces together."]}}